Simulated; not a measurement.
{"formula": "Mg2Pt4ZnSi3", "space_group": "P-4m2", "property": "relaxed structure and formation energy", "method": {"name": "r²SCAN", "program": "our DFT code", "known_error": "On alloys and other crystals with few anions or none in our tests, it missed measured formation enthalpies by 0.05 eV per atom and volumes by 1.5% on average. Its competing phases and elements may have used any of our builds. Put on one zero, their energies agreed within 0.13 meV per atom in nine of ten, but about one magnetic run in fifty ended in another state."}, "notes": ["A learned potential took the relaxation's first steps, and DFT finished it. No distortion of lower symmetry was looked for, except any that an order of spins or orbitals brings, so the crystal may be unstable against one.", "The values with spin–orbit coupling rest on a further run, with no atom moved. All the others leave it out. In our tests on six compounds, our DFT code and VASP differed by 0.01 eV per atom on average in the coupling's effect on the formation energy.", "The hull is built from a list of measured and predicted phases of these elements, in the same method. Most of those were relaxed by a learned potential and then loosely by DFT, which in a few left the potential's cell as it was.", "In our tests the cohesive energies of 22 transition metals missed by 0.4 eV per atom on average, and a compound carries its elements' errors in proportion.", "The states at the Fermi level are averaged over about 0.1 eV.", "A label such as Pt1 counts that element's sites, in the structure's order.", "The formation energy is relative to hcp Mg, fcc Pt, hcp Zn and diamond Si.", "Our list of phases has no other structure of this formula, so none was compared."], "values": {"formation_energy_eV_per_atom": -0.677, "energy_above_hull_meV_per_atom": 100, "cohesive_energy_eV_per_atom": 4.84, "band_gap_eV": 0.0, "states_at_fermi_level_per_eV_per_atom": 0.33, "unenhanced_sommerfeld_coefficient_mJ_per_K2_per_mol_of_atoms": 0.77, "density_g_per_cm3": 9.91, "volume_Å3_per_atom": 16.4, "magnetic_order": "none", "formation_energy_with_spin_orbit_eV_per_atom": -0.661, "band_gap_with_spin_orbit_eV": 0.0, "states_at_fermi_level_with_spin_orbit_per_eV_per_atom": 0.33, "dimensions_of_bonding": 3, "is_polar": false, "nearest_neighbours_Å": {"Pt–Si": 2.3, "Pt–Zn": 2.54, "Mg–Pt": 2.89}, "neighbours": {"Mg": "8 Pt (4 at 2.89 and 4 at 3.51 Å), 6 Si (4 at 3.11 and 2 at 3.15 Å) and 2 Zn at 3.15 Å", "Pt1 and Pt2": "4 Si at 2.44 Å, 4 Pt at 2.76 Å and 4 Mg at 3.51 Å", "Pt3": "3 Si (1 at 2.30 and 2 at 2.54 Å), 2 Zn at 2.54 Å and 4 Mg at 2.89 Å", "Zn": "4 Pt at 2.54 Å, 4 Si at 2.76 Å and 4 Mg at 3.15 Å [distorted cuboctahedron]", "Si1": "4 Pt at 2.54 Å, 4 Zn at 2.76 Å and 4 Mg at 3.15 Å [distorted cuboctahedron]", "Si2": "5 Pt (1 at 2.30 and 4 at 2.44 Å) and 4 Mg at 3.11 Å"}, "shortest_distances_of_other_pairs_Å": {"Mg–Mg": 3.9, "Zn–Zn": 3.9, "Si–Si": 3.9}, "lowest_mixture_of_other_formulas": [{"formula": "Mg4Pt7Si6", "space_group": "Im-3m", "share_of_atoms": 0.85, "formation_energy_eV_per_atom": -0.824, "structure_is_by_analogy": true}, {"formula": "PtZn2", "space_group": "Cmcm", "share_of_atoms": 0.15, "formation_energy_eV_per_atom": -0.512, "structure_is_from": "Alexandria"}], "energy_above_that_mixture_meV_per_atom": 100}, "structure": {"cell": {"a": 3.898, "c": 10.795}, "sites": [["Mg", "2g", 0, 0.5, 0.2702], ["Pt", "1a", 0, 0, 0], ["Pt", "1b", 0.5, 0.5, 0], ["Pt", "2g", 0, 0.5, 0.6506], ["Zn", "1c", 0.5, 0.5, 0.5], ["Si", "1d", 0, 0, 0.5], ["Si", "2g", 0, 0.5, 0.8637]], "relaxed_in": "r²SCAN", "before_relaxation": {"source": "a calculated one from the Alexandria database", "space_group": "P-4m2", "cell": {"a": 3.906, "c": 10.985}, "sites": [["Mg", "2g", 0, 0.5, 0.2687], ["Pt", "1a", 0, 0, 0], ["Pt", "1b", 0.5, 0.5, 0], ["Pt", "2g", 0, 0.5, 0.6522], ["Zn", "1c", 0.5, 0.5, 0.5], ["Si", "1d", 0, 0, 0.5], ["Si", "2g", 0, 0.5, 0.8639]]}}, "notes_on_the_results": {"notes": ["No lower state came from starting with parallel spins."]}, "run_times": {"relaxation_and_ground_state": ["The learned potential PET-MAD, first guess at the structure, which DFT may not use (10 atoms): 28 s on 4 vCPUs (AMD EPYC).", "Our DFT code, r²SCAN single point, 5 runs (10 atoms): from 9 s (72 k-points, spin-polarised) to 43 s (588 k-points) on 4 vCPUs, summing to 2.1 min.", "Our DFT code, r²SCAN relaxation, 2 runs (10 atoms): 10 s (256 k-points, 6 steps) and 10 s (588 k-points, 5 steps) on 16 vCPUs.", "Our DFT code, r²SCAN single point with band energies (10 atoms, 294 k-points, bands at 149 k-points): 9 s on 16 vCPUs (AMD EPYC).", "Our DFT code, r²SCAN single point with density of states (10 atoms, 128 k-points, 1,024-point k-mesh for the density of states): 42 s on 4 vCPUs (Intel Xeon).", "Our DFT code, r²SCAN+SOC single point with density of states (10 atoms, 128 k-points, 1,024-point k-mesh for the density of states): 31 s on 16 vCPUs (Intel Xeon).", "Together these used 29 vCPU-minutes."]}}